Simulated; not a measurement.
{"formula": "La2Co4GaGe3", "space_group": "P-4m2", "property": "Bader charges", "method": {"name": "r²SCAN, with Bader's analysis of the density", "program": "our DFT code", "known_error": "In our tests on over 100 crystals, our DFT code's and VASP's mean charges of an element differed by 0.01 e in the median, and by about 0.3 e at most, in perchlorates, where our DFT code's match a calculation with all the electrons."}, "notes": ["Sites are numbered by element in the order of the structure's list, and are given only where an element's atoms differ by 0.05 e or more.", "A Bader charge is not an oxidation state: in a salt it's usually smaller, and in an alloy it also counts how the atoms share the space.", "Our own script averages the atoms' charges, and gives any maximum of the density on a bond between two like atoms of a non-metal or metalloid to those atoms.", "Electrons between the atoms, as in an electride, count as an atom's unless the density has a maximum there.", "The remaining notes are on the crystal's structure and ground state.", "r²SCAN puts the magnetic metals Cr, Fe and Co too low in energy beside many of their compounds, so one that has been made can seem unstable, most of all where that element is among its competing phases.", "r²SCAN can give a metal moments that are too large, or that the real one lacks, and can choose the wrong order."], "caution": "The crystal's structure or ground state is in some doubt; see the notes after the results.", "values": {"mean_charges_e": {"La": 1.52, "Co": -0.3, "Ga": -0.08, "Ge": -0.59}, "charges_of_unlike_sites_e": {"Co1": -0.13, "Co2": -0.13, "Co3": -0.47, "Ge1": -0.46, "Ge2": -0.65}, "mean_basin_volumes_Å3": {"La": 20.6, "Co": 14.9, "Ga": 15.9, "Ge": 18.9}}, "structure": {"cell": {"a": 4.17, "c": 9.956}, "sites": [["La", "2g", 0, 0.5, 0.252], ["Co", "1a", 0, 0, 0], ["Co", "1b", 0.5, 0.5, 0], ["Co", "2g", 0, 0.5, 0.6278], ["Ga", "1c", 0.5, 0.5, 0.5], ["Ge", "1d", 0, 0, 0.5], ["Ge", "2g", 0, 0.5, 0.8737]], "relaxed_in": "r²SCAN", "starting_structure": "a guess, made by putting other elements into a known structure and scaling its cell"}, "ground_state": {"method": "r²SCAN", "program": "our DFT code", "energy_above_hull_meV_per_atom": 92, "magnetic_order": "antiferromagnetic"}, "notes_on_the_results": {"notes": ["The remaining notes are on the crystal's structure and ground state.", "In its magnetic order, a distortion strains the crystal by up to 0.4% and shifts atoms by up to 0.05 Å, which is averaged out in the structure that is given."]}, "run_times": {"this_property": ["Our DFT code, r²SCAN single point with Bader charges (20 atoms, 280 k-points, spin-polarised): 7.5 min on 16 vCPUs (AMD EPYC)."]}}